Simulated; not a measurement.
{"formula": "Sr2AuGa3Ge4", "space_group": "P-4m2", "property": "plasma frequency and Fermi velocity", "method": {"name": "r²SCAN", "program": "The DFT code and BoltzTraP2 26.3.1", "known_error": "In our tests on 28 metals, its plasma frequencies missed the measured ones by 13% in the median and were mostly too high, most of all in the magnets Fe and FeSn, at 1.7 and 2.6 times the measured."}, "notes": ["BoltzTraP2 interpolated the bands from 600 irreducible k-points. The sums over the Fermi surface are at 300 K, without spin–orbit coupling. The plasma frequency is Drude's, unscreened. All electrons are taken to have one mean free path λ, which isn't calculated. Correlations that make electrons heavier are left out."], "structure": {"cell": {"a": 4.625, "c": 10.105}, "sites": [["Sr", "2g", 0, 0.5, 0.2454], ["Au", "1a", 0, 0, 0], ["Ga", "1b", 0.5, 0.5, 0], ["Ga", "2g", 0, 0.5, 0.6223], ["Ge", "1c", 0.5, 0.5, 0.5], ["Ge", "1d", 0, 0, 0.5], ["Ge", "2g", 0, 0.5, 0.8704]], "relaxed_in": "r²SCAN", "starting_structure": "a calculated one from the Alexandria database"}, "values": {"plasma_frequency_eV": 5.01, "rms_fermi_velocity_1e5_m_per_s": 8.69, "resistivity_times_mean_free_path_1e-16_ohm_m2": 19.2, "lowest_plasma_frequency_eV": 1.61, "highest_plasma_frequency_eV": 6.02, "resistivity_times_mean_free_path_along_best_axis_1e-16_ohm_m2": 13.6, "resistivity_times_mean_free_path_along_worst_axis_1e-16_ohm_m2": 99.3}, "ground_state": {"method": "r²SCAN", "program": "dft", "energy_above_hull_meV_per_atom": 87, "magnetic_order": "none"}, "notes_on_the_results": {"notes": ["The plasma frequency is 6.02 eV in the ab plane and 1.61 along c, with a root mean square of 5.01. On their own k-mesh, these sums have 0.27 states per eV and atom at the Fermi level.", "The resistivity times λ is 13.6 × 10⁻¹⁶ Ω m² in the ab plane and 99.3 along c, with a harmonic mean of 19.2."]}, "run_times": {"this_property": ["r²SCAN single point with band energies (10 atoms, 196 k-points, bands at 50 k-points): 27 s on 4 vCPUs (Intel Xeon).", "r²SCAN single point with band energies, 6 runs (10 atoms, 196 k-points): from 8 s (bands at 105 k-points) to 59 s (bands at 320 k-points) on 16 vCPUs, summing to 3.2 min.", "BoltzTraP2, band interpolation and Boltzmann transport, 4 runs (10 atoms): from 6 s (4 bands, 50 irreducible k-points) to 12 s (5 bands, 600 irreducible k-points) on 4 vCPUs (Intel Xeon), summing to 33 s.", "Together these used 55 vCPU-minutes."]}}